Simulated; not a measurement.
{"formula": "SrPtIn2", "space_group": "Cmcm", "property": "surface energy and work function", "of": {"face": "(0 0 1)", "termination": "In, with SrPt at 1.56 Å beneath it as cut"}, "method": {"name": "r²SCAN on a slab", "program": "dft", "known_error": "In our r²SCAN tests, work functions were 0.2 eV too low on average and up to 0.7 (37 faces of 16 crystals), and five elements' mean surface energies within 21% of measurement; compounds' are untested."}, "notes": ["The surface stress is rough: in our test on one face of a metal, it went from 0.8 to 1.9 N/m with the mesh and the thickness.", "The slab is bare and stoichiometric. A learned potential (PET-OMat) chose its cut and starting positions, from which r²SCAN relaxed it. A reconstruction may have been missed, and no other thickness was tried.", "The values leave out spin–orbit coupling."], "values": {"surface_energy_J_per_m2": 0.97, "work_function_eV": 3.98, "tensile_surface_stress_averaged_over_directions_N_per_m": 0.6, "outer_atoms_move_out_from_slab_middle_A": {"In": -0.06}}, "structure": {"cell": {"a": 4.492, "b": 11.007, "c": 7.953}, "sites": [["Sr", "4c", 0, 0.0606, 0.25], ["Pt", "4c", 0, 0.7796, 0.25], ["In", "8f", 0, 0.3469, 0.0542]], "relaxed_in": "r²SCAN", "starting_structure": "a calculated one from the Materials Project", "slab": {"atoms": 16, "thickness_A": 15.9, "surface_cell": {"a": 4.49, "b": 5.94, "gamma": 67.8}}}, "ground_state": {"method": "r²SCAN", "program": "dft", "energy_above_hull_meV_per_atom": 0, "magnetic_order": "none"}, "notes_on_the_results": {"notes": ["The cut breaks 16.2 Sr–In (3.45 Å), 12.1 In–In (3.22 to 3.48 Å) and 8.1 Pt–In (2.79 Å) bonds per nm², for the two new faces together."]}, "run_times": {"this_property": ["The learned potential PET-OMat, first guess at the structure, which DFT may not use (8 atoms): 11 s on 4 vCPUs (Intel Xeon).", "The learned potential PET-OMat, screening and relaxations of candidate slabs, 3 runs (at most 112 atoms): from 25 s (1 face) to 2.2 min (14 faces) on 16 vCPUs (AMD EPYC), summing to 3.0 min.", "r²SCAN relaxation in a fixed cell, 3 runs (cell with vacuum): from 28 s (16 atoms, 81 k-points, 4 steps) to 67 s (40 atoms, 20 k-points, 5 steps) on 16 vCPUs (AMD EPYC), summing to 2.3 min.", "r²SCAN single point, 6 runs: from 16 s (8 atoms, 1,521 k-points) to 46 s (8 atoms, 1,015 k-points) on 16 vCPUs (AMD EPYC), summing to 3.5 min.", "Together these used 2.3 vCPU-hours.", "These runs were for 3 cuts of its faces together."]}}